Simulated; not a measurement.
{"material": "amorphous SiO₂/largely crystalline HfO₂ with an oxide layer of 75% Li and 25% Th", "family": "dipole layers between amorphous silica and largely crystalline hafnia", "design": {"dopant": "Th", "codopant": "Li", "share": 75}, "added_cations_1e14_per_cm2": {"Li": 5.44, "Th": 1.81}, "method": "Learned potentials made this structure. NEP89 quenched the two films, and PET-MAD relaxed them, and then, with every mass set to 25 u, melted the middle of the stack at 5000 K, held it at 3200 K for 4.5 ps, cooled it to 1400 K in 9 ps and then to 100 K, and relaxed it. r²SCAN at 500 eV (PAW, Γ point, dipole correction) then relaxed it for up to 12 steps, towards 0.12 eV/Å. Atoms tagged 0 stayed where the potentials put them, and those tagged 2 moved as one body. The undoped stacks' and crystalline oxides' values were calculated beforehand in the DFT code, with the same PAW files. A threshold shift is the vacuum step of a blank, which is the same stack with a layer of HfO₂, less this stack's.", "check_against_measurements": "This method missed its check: for six elements, differences between mean shifts were 0.32 V off, where 0.25 was allowed and predicting no change gives 0.44. That supports a large change's direction, and not its size. The other quantities are unchecked. No measured shift was compared for Li. No measured shift was compared for Th.", "limits": "There is no silicon channel, gate metal or fixed charge, and the layer was put at the interface by hand. The potentials have no explicit long-range electrostatics. PET-MAD's energies favour large dipoles more than r²SCAN's do, so it probably exaggerates differences between layers. The slab's free faces can set its gap. The melt's height is fixed by an assumed volume for each oxide, which the added thickness mostly repeats.", "note": "This is one small glass. Its step scatters from glass to glass by 0.6 to 1.2 V, depending on the layer, so only the mean of many is a prediction. A state's shares are as the DFT code divides it among the atoms, and another division would give other shares.", "zero_of_the_shifts": "The blank only adds HfO₂ to HfO₂, which should shift nothing, yet its vacuum step lies 0.26 ± 0.05 V from that of the stack with no layer, for an unknown cause. So the zero of these shifts is unsure by about that much, and those from the blank were mostly more negative than the measured ones.", "threshold_shift_of_all_cells_V": {"mean": -0.895, "standard_error": 0.072, "cells": 128, "mean_from_the_stack_with_no_layer": -0.631}, "r2SCAN": {"vacuum_step_hafnia_less_silica_eV": -0.635, "slab_gap_eV": 3.721, "highest_filled_state_shares": {"O": 0.93, "Si": 0.05, "Hf": 0.0, "Li": 0.01, "Th": 0.0}, "lowest_empty_state_shares": {"O": 0.41, "Si": 0.0, "Hf": 0.51, "Li": 0.01, "Th": 0.06}, "threshold_shift_V": -1.054, "largest_force_left_eV_per_angstrom": 0.099, "dopants": {"Li": {"effective_coordination_number": 2.81, "oxygen_bond_angstrom": 1.929, "share_of_its_oxygens_on_Si": 0.59, "share_of_its_oxygens_on_Hf": 0.59}, "Th": {"effective_coordination_number": 5.3, "oxygen_bond_angstrom": 2.366, "share_of_its_oxygens_on_Si": 0.23, "share_of_its_oxygens_on_Hf": 0.92}}, "Si_O_Si_bridges": 42, "oxygens_on_one_Si": 12, "O_O_bonds": 0}, "structure_from_the_learned_potentials": {"cell_angstrom": [10.5, 10.5, 28.0], "elements": "O O O O O O O O O Si O O Si Si O Si Si Si O O O O O O O Si O O O O O Si O O O O O O O O O O Si Si Si O Si O O O Si O O O Si Si O O Si Si Si O Si O Si Si O O Si O Si Si O Hf O O O O O O O Hf Hf O O O Hf Hf O Hf O O O Hf Hf O Hf O O O Hf O O O O O O Hf O O O O Hf O O Hf O Hf Hf O O O O Hf O Hf O O O O O Hf O Hf Hf O Hf Hf O Hf O Hf O O O O Li O O O Li Li Li Th O Li O Th Li", "tags": "100100010010101110101101110110001101111000110010000000101110111110110000222121121221112121122211111112121211212221111122122112111222221221222122111111111111111", "positions_angstrom": [[2.13, 4.249, 11.85], [7.977, 2.748, 6.882], [0.426, 9.484, 7.464], [0.375, 9.646, 12.016], [2.584, 2.646, 5.754], [4.185, 0.449, 6.215], [9.515, 9.741, 5.277], [1.473, 5.51, 9.79], [2.039, 4.202, 7.78], [7.746, 1.691, 8.077], [1.532, 1.465, 12.623], [6.371, 1.012, 7.62], [2.524, 1.741, 9.468], [0.568, 9.525, 5.838], [10.334, 3.799, 13.711], [5.472, 5.649, 9.565], [9.202, 3.959, 12.52], [9.56, 9.828, 8.252], [6.828, 9.79, 10.036], [1.297, 8.131, 5.34], [8.623, 6.169, 10.101], [3.97, 2.221, 9.735], [8.597, 4.931, 5.64], [8.686, 8.106, 11.839], [7.466, 1.894, 9.689], [1.058, 4.144, 10.62], [0.085, 3.268, 6.252], [6.278, 6.613, 13.426], [5.982, 7.198, 9.507], [8.351, 9.051, 7.496], [9.152, 0.88, 8.082], [5.559, 10.349, 6.873], [3.891, 7.018, 12.446], [8.525, 5.436, 12.583], [2.138, 6.81, 7.516], [1.331, 2.785, 9.795], [9.803, 9.333, 9.738], [6.01, 1.223, 11.803], [10.032, 3.874, 11.116], [9.245, 4.48, 8.224], [2.243, 1.184, 7.906], [7.773, 6.522, 7.591], [9.244, 6.567, 11.598], [4.148, 8.669, 12.256], [9.147, 3.828, 6.716], [1.614, 5.299, 5.457], [4.621, 3.465, 14.795], [8.038, 7.598, 5.255], [1.598, 0.23, 5.504], [6.657, 4.666, 8.851], [1.607, 3.85, 6.262], [4.051, 5.562, 8.774], [10.165, 6.702, 6.62], [6.602, 9.758, 5.734], [7.146, 0.714, 10.84], [1.216, 6.734, 6.181], [2.052, 0.32, 10.287], [5.294, 9.202, 13.263], [5.649, 8.794, 9.576], [2.69, 1.112, 6.337], [5.087, 5.85, 12.664], [2.866, 9.619, 12.541], [9.434, 9.447, 11.344], [4.436, 8.884, 10.656], [1.692, 0.06, 11.893], [8.066, 5.465, 8.772], [5.35, 5.223, 11.15], [8.53, 0.268, 11.615], [8.619, 6.443, 6.218], [5.19, 9.317, 8.105], [2.451, 5.576, 8.528], [8.099, 9.102, 5.884], [5.504, 3.953, 20.928], [4.034, 7.453, 22.315], [2.739, 2.206, 22.69], [1.902, 5.032, 14.56], [5.181, 9.203, 22.741], [1.372, 3.825, 17.068], [6.807, 5.701, 19.146], [8.034, 3.954, 20.738], [8.15, 2.82, 12.889], [6.621, 5.703, 21.219], [1.37, 2.206, 21.216], [9.46, 0.313, 17.223], [9.286, 2.352, 18.77], [9.338, 8.31, 17.747], [1.371, 9.205, 21.213], [6.153, 8.026, 14.785], [10.432, 2.203, 22.742], [2.735, 4.084, 18.436], [6.618, 7.214, 16.698], [2.74, 9.208, 22.688], [2.738, 5.709, 22.689], [4.034, 0.453, 22.318], [8.246, 4.121, 18.662], [3.888, 5.956, 18.086], [1.829, 3.252, 13.484], [7.61, 9.408, 15.134], [1.32, 9.129, 19.126], [6.746, 2.246, 19.098], [9.454, 9.155, 15.739], [2.784, 7.455, 20.731], [1.704, 0.622, 17.003], [5.179, 5.702, 22.741], [9.895, 0.212, 14.624], [7.988, 5.706, 22.695], [7.018, 9.251, 19.042], [7.976, 0.597, 18.549], [0.254, 3.956, 20.929], [3.462, 2.452, 14.314], [0.255, 7.455, 20.928], [10.432, 9.205, 22.741], [9.285, 7.454, 22.321], [3.977, 2.134, 18.258], [1.561, 2.217, 19.101], [3.361, 7.546, 17.005], [7.022, 4.018, 17.144], [5.725, 2.51, 17.237], [4.033, 3.952, 22.319], [8.034, 0.455, 20.736], [9.316, 5.811, 18.218], [7.99, 2.206, 22.696], [8.036, 7.454, 20.737], [0.263, 1.989, 17.398], [1.393, 7.215, 16.88], [6.622, 2.205, 21.221], [9.539, 2.977, 16.071], [1.44, 5.64, 19.149], [3.823, 9.114, 18.115], [2.784, 0.455, 20.732], [5.506, 0.455, 20.929], [9.287, 0.453, 22.319], [0.255, 0.455, 20.925], [1.369, 5.706, 21.215], [0.426, 7.381, 18.611], [5.181, 2.204, 22.745], [6.622, 9.204, 21.218], [2.814, 0.375, 18.546], [5.508, 7.454, 20.928], [9.284, 3.954, 22.322], [7.99, 9.207, 22.694], [7.63, 7.408, 18.368], [2.782, 3.955, 20.734], [10.431, 5.705, 22.743], [6.888, 0.94, 16.884], [4.276, 7.742, 15.35], [1.915, 9.654, 8.798], [5.936, 2.502, 15.026], [4.408, 3.982, 16.341], [4.692, 4.604, 13.622], [5.673, 5.47, 17.183], [4.189, 7.434, 19.51], [4.921, 0.707, 13.169], [0.067, 5.33, 15.57], [9.807, 7.317, 15.09], [5.352, 2.667, 10.748], [0.283, 6.508, 11.892], [8.232, 1.587, 14.741], [1.917, 6.207, 12.558]]}, "structure_after_r2SCAN": {"cell_angstrom": [10.5, 10.5, 28.0], "elements": "O O O O O O O O O Si O O Si Si O Si Si Si O O O O O O O Si O O O O O Si O O O O O O O O O O Si Si Si O Si O O O Si O O O Si Si O O Si Si Si O Si O Si Si O O Si O Si Si O Hf O O O O O O O Hf Hf O O O Hf Hf O Hf O O O Hf Hf O Hf O O O Hf O O O O O O Hf O O O O Hf O O Hf O Hf Hf O O O O Hf O Hf O O O O O Hf O Hf Hf O Hf Hf O Hf O Hf O O O O Li O O O Li Li Li Th O Li O Th Li", "tags": "100100010010101110101101110110001101111000110010000000101110111110110000222121121221112121122211111112121211212221111122122112111222221221222122111111111111111", "positions_angstrom": [[2.092, 4.209, 11.784], [7.977, 2.748, 6.882], [0.426, 9.484, 7.464], [0.317, 9.708, 12.037], [2.584, 2.646, 5.754], [4.185, 0.449, 6.215], [9.515, 9.741, 5.277], [1.437, 5.485, 9.753], [2.039, 4.202, 7.78], [7.746, 1.691, 8.077], [1.532, 1.508, 12.536], [6.371, 1.012, 7.62], [2.454, 1.748, 9.466], [0.568, 9.525, 5.838], [10.102, 3.545, 13.786], [5.473, 5.656, 9.551], [9.134, 4.007, 12.506], [9.56, 9.828, 8.252], [6.79, 9.81, 10.055], [1.297, 8.131, 5.34], [8.563, 6.13, 10.157], [3.864, 2.297, 9.789], [8.597, 4.931, 5.64], [8.625, 8.166, 11.824], [7.456, 1.916, 9.674], [1.029, 4.116, 10.562], [0.085, 3.268, 6.252], [6.334, 6.686, 13.22], [5.967, 7.215, 9.528], [8.351, 9.051, 7.496], [9.152, 0.88, 8.082], [5.559, 10.349, 6.873], [3.873, 7.098, 12.336], [8.796, 5.582, 12.747], [2.138, 6.81, 7.516], [1.202, 2.747, 9.734], [9.768, 9.35, 9.745], [5.954, 1.292, 11.758], [10.017, 3.93, 11.146], [9.245, 4.48, 8.224], [2.243, 1.184, 7.906], [7.773, 6.522, 7.591], [9.293, 6.672, 11.568], [4.115, 8.736, 12.155], [9.147, 3.828, 6.716], [1.614, 5.299, 5.457], [4.438, 3.665, 14.733], [8.038, 7.598, 5.255], [1.598, 0.23, 5.504], [6.657, 4.666, 8.851], [1.607, 3.85, 6.262], [4.051, 5.562, 8.774], [10.165, 6.702, 6.62], [6.602, 9.758, 5.734], [7.1, 0.756, 10.824], [1.216, 6.734, 6.181], [2.006, 0.311, 10.252], [5.326, 9.303, 13.053], [5.627, 8.811, 9.572], [2.69, 1.112, 6.337], [5.061, 5.952, 12.582], [2.832, 9.66, 12.515], [9.39, 9.505, 11.338], [4.339, 8.94, 10.549], [1.65, 0.083, 11.856], [8.066, 5.465, 8.772], [5.32, 5.214, 11.124], [8.488, 0.331, 11.598], [8.619, 6.443, 6.218], [5.19, 9.317, 8.105], [2.451, 5.576, 8.528], [8.099, 9.102, 5.884], [5.541, 4.183, 20.616], [4.072, 7.684, 22.003], [2.776, 2.437, 22.378], [1.613, 5.222, 14.213], [5.218, 9.434, 22.428], [1.318, 4.026, 16.708], [6.869, 5.948, 18.832], [8.071, 4.185, 20.426], [7.889, 3.056, 12.731], [6.658, 5.934, 20.906], [1.407, 2.437, 20.903], [9.344, 0.684, 16.857], [9.29, 2.498, 18.652], [9.391, 8.646, 17.488], [1.408, 9.436, 20.901], [6.3, 8.175, 14.531], [10.469, 2.434, 22.43], [2.706, 4.296, 18.057], [6.756, 7.418, 16.408], [2.777, 9.438, 22.375], [2.775, 5.94, 22.377], [4.071, 0.684, 22.006], [8.251, 4.285, 18.232], [3.895, 6.305, 17.786], [1.648, 3.287, 13.434], [7.624, 9.722, 14.868], [1.363, 9.355, 18.812], [6.763, 2.467, 18.805], [9.473, 9.48, 15.476], [2.821, 7.686, 20.418], [1.569, 0.862, 16.741], [5.216, 5.933, 22.428], [9.856, 0.595, 14.387], [8.026, 5.936, 22.382], [7.021, 9.471, 18.746], [7.947, 0.81, 18.281], [0.291, 4.186, 20.616], [3.287, 2.636, 14.293], [0.292, 7.686, 20.615], [10.47, 9.435, 22.428], [9.322, 7.685, 22.008], [3.924, 2.261, 18.051], [1.539, 2.514, 18.792], [3.352, 7.809, 16.656], [6.785, 4.275, 16.938], [5.627, 2.684, 17.07], [4.07, 4.183, 22.006], [8.072, 0.685, 20.424], [9.33, 6.086, 17.857], [8.028, 2.437, 22.383], [8.073, 7.684, 20.424], [0.208, 2.3, 17.227], [1.372, 7.45, 16.532], [6.659, 2.436, 20.908], [9.227, 3.554, 16.295], [1.457, 5.86, 18.808], [3.824, 9.401, 17.715], [2.821, 0.686, 20.42], [5.543, 0.686, 20.616], [9.324, 0.684, 22.007], [0.293, 0.685, 20.612], [1.406, 5.937, 20.902], [0.458, 7.607, 18.285], [5.218, 2.434, 22.433], [6.659, 9.435, 20.906], [2.746, 0.544, 18.232], [5.545, 7.684, 20.615], [9.321, 4.185, 22.01], [8.027, 9.438, 22.381], [7.709, 7.643, 18.102], [2.819, 4.186, 20.422], [10.468, 5.936, 22.431], [6.798, 1.141, 16.64], [4.42, 7.89, 15.085], [1.971, 9.647, 8.781], [5.764, 2.729, 14.9], [4.165, 4.162, 16.279], [4.552, 4.821, 13.609], [5.689, 5.791, 17.104], [4.22, 7.644, 19.186], [4.838, 0.749, 13.068], [-0.151, 5.614, 15.327], [9.656, 7.629, 14.822], [5.27, 2.748, 10.78], [0.343, 6.753, 11.676], [8.133, 1.85, 14.649], [1.876, 6.219, 12.479]]}, "run_times": ["melt and quench of 2 cells with the learned potential PET-MAD, 64 runs (159 atoms): 2,558 to 6,768 s each on 4 vCPUs (AMD EPYC, Intel Xeon).", "r²SCAN relaxation, 128 runs (159 atoms): 116 to 1,027 s each on 16 vCPUs (AMD EPYC, Intel Xeon).", "HSE06 single point, 4 runs (159 atoms): 545 to 753 s each on 16 vCPUs (Intel Xeon)."]}